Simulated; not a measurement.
{"formula": "RuAl", "space_group": "Pm-3m", "property": "relaxed structure and ground state", "method": {"name": "LDA", "program": "dft", "in_general": "The crystal is relaxed with density functional theory in a plane-wave PAW code, using LDA, the local density approximation, with spin. DFT starts from a learned potential's guess (PET-MAD or PET-OMat) where that lies near the starting structure, and from the starting structure too where the guess goes far. A few collinear magnetic orders are tried wherever a moment survives, and the relaxation keeps the starting symmetry unless such an order lowers it. All this is at 0 K, for perfectly ordered crystals, without zero-point energy, spin–orbit coupling, a Hubbard U or long-range dispersion forces.", "caveats": ["Its PAW files were made for PBE, and in tests two programs' LDA formation energies typically differed by 0.01 eV per atom, and by 0.02 in oxides."]}, "structure": {"cell": {"a": 2.954}, "sites": [["Ru", "1a", 0, 0, 0], ["Al", "1b", 0.5, 0.5, 0.5]], "relaxed_in": "LDA", "starting_structure": "a measured one from the Crystallography Open Database", "before_relaxation": {"space_group": "Pm-3m", "cell": {"a": 2.992}, "sites": [["Ru", "1a", 0, 0, 0], ["Al", "1b", 0.5, 0.5, 0.5]]}}, "values": {"volume_Å3_per_atom": 12.88, "density_g_per_cm3": 8.25, "formation_energy_eV_per_atom": -0.645, "band_gap_eV": 0.0, "magnetic_order": "none"}, "measured": ["Measured at an unlisted temperature: a = 2.992 Å (Acta Metallurgica 41, 863, 1993; COD 1527371). The relaxed volume is 3.8% smaller."], "notes_on_the_results": {"notes": ["Relaxed RuAl: space group Pm-3m, 2 atoms in the primitive cell, 12.88 Å³ per atom, 8.25 g/cm³", "Neighbours: Ru has 8 Al at 2.56 Å and 6 Ru at 2.95 Å. Al has 8 Ru at 2.56 Å and 6 Al at 2.95 Å.", "Formation energy: −0.645 eV per atom, from hcp Ru (space group P6_3/mmc) and fcc Al (space group Fm-3m).", "Magnetism: no moments. No lower state came from starting with parallel or opposed spins.", "Band gap (LDA): none, so it is a metal. The density of states at the Fermi level, averaged over about 0.1 eV, is 0.76 per eV per atom."]}, "run_times": {"this_calculation": ["LDA single point, 7 runs: from 1 s (2 atoms, 500 k-points, spin-polarised) to 6 s (4 atoms, 1,024 k-points, spin-polarised, light settings) on 4 vCPUs, summing to 20 s.", "LDA relaxation, 2 runs (2 atoms, 4 steps): 6 s (3,456 k-points) and 12 s (8,788 k-points) on 4 vCPUs.", "LDA single point with band energies (2 atoms, 13×13×13 k-mesh, bands at 288 k-points): 1 s on 4 vCPUs (AMD EPYC).", "Together these used 2.6 vCPU-minutes."]}}